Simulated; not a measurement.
{"formula": "SrCuInS3", "space_group": "P2_1/m", "property": "point defect", "of": {"defect": "V on Cu's site"}, "method": {"name": "r²SCAN supercell at one k-point, searched from several starting structures in PBEsol, corrected for its size, and set against HSE06's band edges", "program": "VASP 6.6.1, with our DFT code for the band edges and the permittivity, and pydefect 0.10.1 for the correction", "known_error": "Twenty-nine levels of Ti to Cu, nearly all in tetrahedral semiconductors, were 0.2 eV from measured ones on average, but both in gaps of over 3.5 eV were 0.8 too high; formation energies were 0.5 eV off for Schottky and Frenkel pairs, nearly all in halides, and a like calculation of neutral oxygen vacancies was 0.8 eV off."}, "notes": ["Charges from +4 to −4 were calculated, in a supercell of 48 atoms whose images lie 10.2 Å apart. There, at one mean-value k-point, away from Γ, VASP relaxed 57 defect structures with PBEsol, and then, with r²SCAN, the best at each charge that the defect held. A relaxation stops, often at its first step in the second functional, once it is predicted to gain under 4 meV more in the first or 8 meV in the second, and that gain is counted. One that runs out of steps may have up to 50 meV left. The size correction (after Kumagai and Oba) uses a static permittivity of 12 to 21 by axis.", "The remaining notes are on the crystal's structure and ground state.", "r²SCAN puts Cu's and Ag's filled d levels too high, so such a compound's gap is typically 0.6 to 1.1 eV too narrow, and can close."], "caution": "Some of these results are doubtful; see the notes after them.", "structure": {"cell": {"a": 8.117, "b": 3.914, "c": 8.478, "beta": 104.28}, "sites": [["Sr", "2e", 0.1881, 0.25, 0.2435], ["Cu", "2e", 0.0696, 0.25, 0.5795], ["In", "2e", 0.667, 0.25, 0.1561], ["S", "2e", 0.1117, 0.25, 0.8631], ["S", "2e", 0.56, 0.25, 0.8422], ["S", "2e", 0.7754, 0.25, 0.4702]], "relaxed_in": "r²SCAN", "starting_structure": "a calculated one from the Open Quantum Materials Database"}, "values": {"host_band_gap_eV": 1.67, "stable_charges": [2, 1, 0, -1, -2], "transition_levels": [{"charges": "+2/+1", "above_valence_band_eV": 0.92, "below_conduction_band_eV": 0.75}, {"charges": "+1/0", "above_valence_band_eV": 1.26, "below_conduction_band_eV": 0.4}, {"charges": "0/-1", "above_valence_band_eV": 1.46, "below_conduction_band_eV": 0.21}, {"charges": "-1/-2", "above_valence_band_eV": 1.63, "below_conduction_band_eV": 0.04}], "formation_energy_with_fermi_level_at_valence_band_top_eV": {"+4": 0.59, "+3": 0.2, "+2": 0.04, "+1": 0.96, "0": 2.23, "-1": 3.69, "-2": 5.31, "-3": 7.65}, "formation_energy_with_fermi_level_in_mid_gap_eV": 1.71, "growth_for_these_energies": {"favours_the_defect": "most", "chemical_potentials_from_elements_at_0_K_eV": {"V": -1.74, "Cu": 0.0}, "in_equilibrium_with": ["the phases into which the crystal would decompose, in its place", "elemental Cu", "solid SrS from the Materials Project", "solid CuInS₂ from the Materials Project", "solid Cu₃VS₄ from the Materials Project", "solid SrIn₂S₄ from the Materials Project"]}, "unpaired_electrons": {"+2": 2, "+1": 3, "0": null, "-1": null, "-2": 2}, "capture_of_a_carrier": {"charge_before": 1, "captures": "hole", "zero_phonon_line_eV": 0.92, "relaxation_energy_eV": 0.43, "mean_phonon_energy_meV": 32, "huang_rhys_factor": 13.7, "classical_barrier_to_nonradiative_capture_eV": 0.14, "emission_peak_if_radiative_eV": 0.48, "emission_width_at_300_K_eV": 0.37}}, "ground_state": {"method": "r²SCAN", "program": "our DFT code", "energy_above_hull_meV_per_atom": 48, "magnetic_order": "none"}, "notes_on_the_results": {"notes": ["Aligned by the mean electrostatic potential, HSE06's valence-band top lies 0.66 eV below r²SCAN's, and its conduction-band bottom 0.01 eV above r²SCAN's, whose gap is 1.00 eV with the supercell's settings. Unless it is said below, a deep level stays put while those edges move, so its depth changes by that edge's shift.", "At a charge of +2, with two unpaired electrons and 93% of the atoms' spin on one V, it has 4 S at 2.29 to 2.33 Å and 2 Cu at 2.69 Å, where Cu had 4 S at 2.34 to 2.42 Å and 2 Cu at 2.48 Å. At a charge of +1, with three unpaired electrons and 90% of the atoms' spin on one V, it has 4 S at 2.38 Å and 2 Cu at 2.69 Å, where Cu had 4 S at 2.34 to 2.42 Å and 2 Cu at 2.48 Å. At a charge of 0, with two unpaired electrons and 84% of the atoms' spin on one V, it has 4 S at 2.34 to 2.55 Å, 1 In at 2.77 Å and 1 Cu at 2.82 Å, where Cu had 4 S at 2.34 to 2.42 Å and 2 Cu at 2.48 Å (of which 1 Cu is now 2.99 Å away), and lies 0.7 Å off the site. At a charge of −1, with three unpaired electrons and 84% of the atoms' spin on one V, it has 4 S at 2.38 to 2.67 Å, 1 In at 2.73 Å and 1 Cu at 2.80 Å, where Cu had 4 S at 2.34 to 2.42 Å and 2 Cu at 2.48 Å (of which 1 Cu is now 2.95 Å away), and lies 0.7 Å off the site. At a charge of −2, with two unpaired electrons and 85% of the atoms' spin on one V, it has 4 S at 2.37 to 2.70 Å and 2 In at 2.72 Å, where Cu had 4 S at 2.34 to 2.42 Å and 2 Cu at 2.48 Å (of which 2 Cu are now 2.91 Å away), and lies 0.7 Å off the site, and one S atom has moved 0.7 Å off its site.", "These energies put the crystal 48 meV per atom above its competing phases of other formulas, so it is taken as level with them, which narrows the chemical potentials' range or fixes them.", "At a charge of +1 the defect can capture a hole from the valence-band top, which frees 0.92 eV. The atoms then move, by 2.1 amu^½ Å in mass-weighted distance, and give 0.43 eV to phonons, so the emission peaks at 0.48 eV. Of that relaxation, 0.17 eV is the correction for the cell's size, mostly for the ions' polarisation beyond it. The motion and its forces are only those within the cell. By the forces that set off that motion, the phonons' mean energy is 32 meV, and so the Huang–Rhys factor is 14. That makes the band 0.28 eV wide at half its height in the cold, and 0.37 eV at 300 K. The two states' parabolas cross 0.14 eV up, which is the classical barrier to capture without light. Any error in HSE06's gap passes into these energies. Stiff modes rule the phonons' mean energy, so the Huang–Rhys factor is a lower bound. This isn't the light of a transition within V's own d or f shells, which wasn't calculated. In our tests in GaN, this method's emission peaks were 0.15 to 0.9 eV too low.", "Where V has a partly filled d or f shell, its levels are less sure, since r²SCAN misplaces such a shell. The spin isn't settled, since with four unpaired electrons the charge of 0 lies only about 0.10 eV higher than with two; and with one unpaired electron the charge of −1 lies only about 0.13 eV higher than with three. That near the conduction-band bottom, and at so high a charge, (−1/−2) may not lie in the gap at all, given the error of the correction for the cell's size.", "With the Fermi level at the valence-band top, the formation energy is 10.32 eV at a charge of −4. By these runs that charge is never stable, and in a larger cell the defect may not keep it.", "The size correction reaches 1.9 eV, so the energy at a charge of +4 is less sure. The charges 0 and −1 are stable by 0.10 eV at most, which is within this method's error, so they may not all be stable. Only the nearest neighbours are listed, so longer bonds may be left out."]}, "run_times": {"this_property": ["Our DFT code, r²SCAN single point (12 atoms, 36 k-points): 11 s on 4 vCPUs (Intel Xeon).", "Our DFT code, HSE06 single point with band energies (12 atoms, 70 k-points, bands at 1 k-point): 97 s on 16 vCPUs (AMD EPYC).", "Our DFT code, r²SCAN single point with band energies (12 atoms, 72 k-points, bands at 4 k-points): 20 s on 4 vCPUs (Intel Xeon).", "Our DFT code, r²SCAN DFPT Γ-point phonons, permittivity and Born charges with their ground state (12 atoms, 80 k-points, further k-points of its own for the field's response): 91 s on 16 vCPUs (Intel Xeon).", "pydefect, finite-size charge corrections, 65 runs: 1 to 3 s each on 4 vCPUs, summing to 2.3 min.", "Its runs, timed or not, include those on the perfect crystal, and any on an element, but not those behind its hull of competing phases."]}}